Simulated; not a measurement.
{"formula": "Cs2NpI2Br4", "space_group": "I4/mmm", "property": "electric field gradients and quadrupole couplings", "method": {"name": "r²SCAN+U (U = 1 eV on Np)", "program": "dft", "known_error": "In our tests on 74 crystals, none a known magnet or with a U, 83 quadrupole couplings lay typically 10% from the measured ones, but small ones can be far off, and in four salts with nearly degenerate d orbitals Fe's Mössbauer splittings were mostly 1.6 to 3 times too large."}, "notes": ["The gradients are for atoms at rest. Vzz is the tensor's principal value of largest size. A coupling is the size of eQVzz/h, for the isotope's tabulated quadrupole moment Q (Stone, IAEA, INDC(NDS)-0833, 2021).", "Spin–orbit coupling is left out, which can move the gradients at and beside Np and I. In our tests it moved some heavy elements' by next to nothing, and Bi's in Bi₂Se₃ by over half.", "The gradients are those of the magnetic state, whose order, uneven filling of the orbitals or slight distortion can give a site a gradient or an asymmetry that the structure's symmetry forbids. Where it makes a site's atoms differ, the largest is given. An NQR line leaves out the hyperfine field of that order, which would split it.", "The remaining notes are on the crystal's structure and ground state.", "The ground state's moments on neptunium are the spins alone, without the orbital moments that spin–orbit coupling brings. The real moments on neptunium, and their order, may be quite different, or they may vanish.", "With spin–orbit coupling a gap in r²SCAN+U is usually too narrow, so it needn't be nearer the real one than the gap without.", "r²SCAN+U can choose the wrong magnetic order, or give one to a crystal that really has none."], "caution": "The crystal's structure or ground state is in some doubt; see the notes after the results.", "values": {"sites": {"Cs": {"Vzz_1e21_V_per_m2": 1.15, "asymmetry": 0.0, "isotope": "133Cs", "quadrupole_coupling_size_MHz": 0.095, "highest_NQR_line_MHz": 0.02}, "Np": {"Vzz_1e21_V_per_m2": null}, "I": {"Vzz_1e21_V_per_m2": 14.1, "asymmetry": 0.0, "isotope": "127I", "quadrupole_coupling_size_MHz": 235, "highest_NQR_line_MHz": 70.4}, "Br": {"Vzz_1e21_V_per_m2": 7.69, "asymmetry": 0.09, "Vzz_axis": "at right angles to c (towards a neighbouring Np)", "isotope": "79Br", "quadrupole_coupling_size_MHz": 57.4, "highest_NQR_line_MHz": 28.8}}}, "structure": {"cell": {"a": 8.127, "c": 11.562}, "sites": [["Cs", "4d", 0, 0.5, 0.25], ["Np", "2a", 0, 0, 0], ["I", "4e", 0, 0, 0.2605], ["Br", "8h", 0.2404, 0.2404, 0]], "relaxed_in": "r²SCAN+U (U = 1 eV on Np)", "starting_structure": "a calculated one from the Alexandria database"}, "ground_state": {"method": "r²SCAN+U", "program": "dft", "energy_above_hull_meV_per_atom": 4, "magnetic_order": "antiferromagnetic"}, "notes_on_the_results": {"notes": ["In 10²¹ V/m², Vzz comes out as +13.9 (asymmetry 0.00) at Np. That isn't given as a value, since the f shell may be partly filled, and this calculation can't be relied on for which of its orbitals are filled.", "Among the atoms of Br, Vzz lies along 2 different directions.", "By Löwdin's projections, Br's p orbital along the axis of Vzz holds 1.70 electrons, and the two across it 1.81 each on average. These counts move charge from anions to cations, so they compare only between sites with like neighbours, and to about 0.03 electron. In our tests an imbalance of under 0.2 electron followed the gradient poorly.", "The remaining notes are on the crystal's structure and ground state.", "The spins lie 8.1 Å or more apart and hardly couple, so they would be paramagnetic at all but the lowest temperatures.", "The electrons with a U may settle in several states, and this is the lowest that a search found in this cell."]}, "run_times": {"this_property": ["r²SCAN+U single point with electric field gradients (18 atoms, 64 k-points, spin-polarised): 31 s on 16 vCPUs (Intel Xeon).", "r²SCAN+U single point (18 atoms, 64 k-points, spin-polarised): 53 s on 16 vCPUs (Intel Xeon).", "Together these used 22 vCPU-minutes."]}}